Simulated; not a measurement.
{"material": "amorphous SiO₂/largely crystalline HfO₂ with an oxide layer of 75% V and 25% La", "family": "dipole layers between amorphous silica and largely crystalline hafnia", "design": {"dopant": "La", "codopant": "V", "share": 75}, "added_cations_1e14_per_cm2": {"La": 1.81, "V": 5.44}, "method": "Learned potentials made this structure. NEP89 quenched the two films, and PET-MAD relaxed them, and then, with every mass set to 25 u, melted the middle of the stack at 5000 K, held it at 3200 K for 4.5 ps, cooled it to 1400 K in 9 ps and then to 100 K, and relaxed it. r²SCAN at 500 eV (PAW, Γ point, dipole correction) then relaxed it for up to 12 steps, towards 0.12 eV/Å. Atoms tagged 0 stayed where the potentials put them, and those tagged 2 moved as one body. The undoped stacks' and crystalline oxides' values were calculated beforehand in the DFT code, with the same PAW files. A threshold shift is the vacuum step of a blank, which is the same stack with a layer of HfO₂, less this stack's.", "check_against_measurements": "This method missed its check: for six elements, differences between mean shifts were 0.32 V off, where 0.25 was allowed and predicting no change gives 0.44. That supports a large change's direction, and not its size. The other quantities are unchecked. No measured shift was compared for V.", "limits": "There is no silicon channel, gate metal or fixed charge, and the layer was put at the interface by hand. The potentials have no explicit long-range electrostatics. PET-MAD's energies favour large dipoles more than r²SCAN's do, so it probably exaggerates differences between layers. The slab's free faces can set its gap. The melt's height is fixed by an assumed volume for each oxide, which the added thickness mostly repeats.", "note": "This is one small glass. Its step scatters from glass to glass by 0.6 to 1.2 V, depending on the layer, so only the mean of many is a prediction. A state's shares are as the DFT code divides it among the atoms, and another division would give other shares.", "zero_of_the_shifts": "The blank only adds HfO₂ to HfO₂, which should shift nothing, yet its vacuum step lies 0.26 ± 0.05 V from that of the stack with no layer, for an unknown cause. So the zero of these shifts is unsure by about that much, and those from the blank were mostly more negative than the measured ones.", "threshold_shift_of_all_cells_V": {"mean": -0.343, "standard_error": 0.073, "cells": 127, "mean_from_the_stack_with_no_layer": -0.077}, "r2SCAN": {"vacuum_step_hafnia_less_silica_eV": -0.799, "slab_gap_eV": 2.065, "highest_filled_state_shares": {"O": 0.95, "Si": 0.0, "Hf": 0.05, "V": 0.0, "La": 0.0}, "lowest_empty_state_shares": {"O": 0.25, "Si": 0.0, "Hf": 0.03, "V": 0.72, "La": 0.0}, "threshold_shift_V": -0.827, "largest_force_left_eV_per_angstrom": 0.111, "dopants": {"La": {"effective_coordination_number": 4.85, "oxygen_bond_angstrom": 2.433, "share_of_its_oxygens_on_Si": 0.18, "share_of_its_oxygens_on_Hf": 0.73}, "V": {"effective_coordination_number": 4.01, "oxygen_bond_angstrom": 1.749, "share_of_its_oxygens_on_Si": 0.0, "share_of_its_oxygens_on_Hf": 0.7}}, "Si_O_Si_bridges": 47, "oxygens_on_one_Si": 2, "O_O_bonds": 0}, "structure_from_the_learned_potentials": {"cell_angstrom": [10.5, 10.5, 30.0], "elements": "O O O Si O Si Si Si O O O O O O Si O Si Si O O O O O O Si O Si O O Si Si Si O Si O O O Si Si O O O O O O O O Si O O O Si O Si O O O O O O Si O Si O Si O Si O Si O Si O O O O O O O Hf O O O O O O Hf Hf Hf O Hf O Hf O O Hf O O O O O O O O O O Hf O O Hf O O O O Hf O Hf Hf O O O O Hf O Hf O O Hf O O O Hf Hf O O Hf Hf Hf Hf O Hf Hf O O Hf O V O O V O La O O V La O V O O O V O O O O O V O O O", "tags": "10100011111111100111100011000101010111110011101110101110000000100111000011211211212212221111122212121121122211221111222221211221111121222221222111111111111111111111111111", "positions_angstrom": [[5.347, 7.913, 11.493], [4.009, 0.845, 5.827], [9.296, 0.634, 10.957], [4.506, 9.771, 5.942], [3.148, 3.468, 6.295], [2.521, 4.906, 6.891], [3.313, 4.975, 9.867], [9.012, 2.985, 9.324], [5.308, 10.483, 12.377], [9.952, 6.006, 11.23], [9.125, 2.518, 12.63], [10.129, 9.344, 12.509], [2.075, 5.654, 10.665], [8.595, 7.032, 13.208], [5.192, 1.586, 12.168], [4.399, 2.02, 8.188], [7.486, 9.611, 6.134], [3.892, 2.005, 9.742], [3.633, 1.803, 12.638], [2.901, 0.823, 10.367], [7.53, 9.397, 12.007], [7.993, 0.663, 5.992], [10.472, 0.589, 6.377], [8.596, 8.468, 5.72], [6.017, 9.389, 11.445], [7.326, 6.424, 10.742], [9.773, 7.464, 6.275], [3.448, 8.718, 5.231], [9.188, 4.302, 8.405], [2.472, 0.86, 11.966], [3.411, 1.947, 6.89], [8.439, 6.102, 11.904], [0.634, 7.739, 5.386], [10.145, 1.884, 11.542], [2.069, 1.305, 7.548], [2.236, 9.891, 12.662], [1.303, 7.358, 12.616], [8.994, 9.63, 11.418], [0.941, 6.691, 11.157], [7.793, 3.116, 10.408], [2.666, 6.396, 6.183], [0.243, 10.16, 8.772], [9.069, 8.69, 10.103], [3.14, 3.392, 10.101], [1.062, 1.604, 12.213], [9.349, 5.873, 6.202], [5.926, 9.83, 9.878], [1.034, 8.888, 13.158], [1.01, 7.898, 10.062], [8.902, 1.745, 8.271], [5.255, 1.941, 10.59], [9.834, 4.478, 6.916], [4.732, 5.537, 10.453], [7.748, 3.182, 12.057], [10.352, 2.831, 10.24], [1.863, 9.152, 7.071], [10.144, 7.732, 7.852], [6.03, 9.548, 5.361], [9.42, 3.087, 6.111], [0.948, 4.583, 7.065], [9.185, 1.55, 6.671], [3.348, 5.159, 8.248], [5.778, 6.772, 10.39], [7.209, 9.273, 7.697], [2.166, 7.961, 5.957], [6.432, 2.477, 12.732], [10.379, 8.623, 9.163], [7.908, 6.959, 18.773], [1.078, 0.036, 7.433], [4.611, 9.432, 7.54], [5.838, 8.989, 8.495], [5.655, 7.423, 8.883], [10.412, 0.826, 17.213], [6.077, 9.557, 19.177], [1.652, 4.286, 24.716], [5.772, 4.147, 21.036], [8.376, 7.769, 21.033], [4.091, 0.777, 24.766], [0.679, 9.567, 16.714], [0.595, 4.278, 21.15], [1.687, 2.539, 22.76], [0.547, 0.693, 21.036], [1.651, 0.786, 24.713], [6.904, 7.78, 24.717], [3.034, 0.724, 20.962], [5.529, 4.28, 23.243], [0.28, 4.283, 23.241], [8.197, 6.029, 24.341], [3.113, 4.247, 20.853], [1.971, 9.466, 20.623], [8.212, 4.437, 20.405], [1.746, 5.821, 20.556], [8.416, 0.921, 20.891], [4.094, 4.279, 24.767], [5.528, 0.778, 23.244], [9.342, 0.782, 24.769], [3.215, 2.371, 19.117], [1.689, 9.531, 22.759], [0.59, 6.4, 18.892], [9.344, 4.281, 24.767], [3.589, 6.269, 16.509], [0.586, 7.789, 21.079], [9.66, 2.534, 22.951], [7.867, 4.709, 12.534], [0.547, 2.492, 19.144], [8.195, 9.529, 24.342], [9.665, 9.534, 22.953], [4.412, 2.529, 22.953], [7.287, 2.678, 20.576], [0.865, 5.473, 16.351], [6.939, 6.031, 22.758], [9.663, 6.031, 22.948], [5.831, 0.761, 21.112], [9.848, 0.826, 19.281], [3.113, 7.528, 20.475], [1.851, 2.538, 20.698], [8.194, 2.531, 24.344], [4.414, 9.528, 22.951], [6.94, 9.525, 22.76], [6.903, 4.283, 24.714], [1.653, 7.78, 24.71], [4.52, 0.746, 19.559], [1.69, 6.028, 22.755], [9.735, 7.82, 19.44], [9.434, 8.382, 16.945], [4.414, 6.029, 22.951], [0.278, 0.784, 23.244], [3.97, 3.384, 17.037], [2.672, 3.582, 14.903], [8.197, 1.962, 18.644], [7.352, 9.665, 20.77], [4.458, 4.134, 19.306], [9.345, 7.779, 24.763], [5.263, 4.932, 15.136], [0.28, 7.78, 23.239], [5.532, 7.778, 23.244], [2.944, 6.028, 24.339], [2.944, 2.53, 24.342], [4.093, 7.778, 24.767], [7.201, 8.584, 17.613], [2.945, 9.527, 24.341], [6.937, 2.529, 22.761], [6.9, 0.78, 24.714], [7.138, 6.064, 20.573], [2.371, 0.418, 16.359], [5.379, 6.138, 16.498], [5.254, 7.728, 17.867], [4.646, 1.754, 14.981], [4.228, 3.472, 15.392], [5.83, 2.476, 19.087], [9.303, 6.846, 15.246], [5.762, 8.054, 21.073], [0.705, 8.842, 14.76], [4.109, 0.398, 15.989], [1.564, 2.717, 17.119], [4.986, 0.792, 17.476], [4.703, 7.915, 19.618], [6.907, 7.115, 16.083], [0.644, 9.506, 19.007], [1.838, 7.969, 17.216], [6.862, 1.535, 17.48], [3.569, 9.457, 19.253], [4.575, 9.5, 15.405], [5.127, 6.159, 19.769], [6.901, 2.609, 16.324], [2.685, 5.201, 18.639], [1.958, 6.286, 17.343], [5.748, 5.104, 17.708], [7.347, 10.492, 16.833], [8.607, 9.55, 19.1]]}, "structure_after_r2SCAN": {"cell_angstrom": [10.5, 10.5, 30.0], "elements": "O O O Si O Si Si Si O O O O O O Si O Si Si O O O O O O Si O Si O O Si Si Si O Si O O O Si Si O O O O O O O O Si O O O Si O Si O O O O O O Si O Si O Si O Si O Si O Si O O O O O O O Hf O O O O O O Hf Hf Hf O Hf O Hf O O Hf O O O O O O O O O O Hf O O Hf O O O O Hf O Hf Hf O O O O Hf O Hf O O Hf O O O Hf Hf O O Hf Hf Hf Hf O Hf Hf O O Hf O V O O V O La O O V La O V O O O V O O O O O V O O O", "tags": "10100011111111100111100011000101010111110011101110101110000000100111000011211211212212221111122212121121122211221111222221211221111121222221222111111111111111111111111111", "positions_angstrom": [[5.417, 7.881, 11.511], [4.009, 0.845, 5.827], [9.327, 0.609, 10.971], [4.506, 9.771, 5.942], [3.148, 3.468, 6.295], [2.521, 4.906, 6.891], [3.386, 4.96, 9.859], [9.037, 2.981, 9.316], [5.384, 10.463, 12.394], [10.017, 5.948, 11.11], [9.172, 2.526, 12.612], [10.22, 9.359, 12.527], [2.148, 5.631, 10.646], [8.784, 7.033, 13.108], [5.243, 1.562, 12.196], [4.399, 2.02, 8.188], [7.486, 9.611, 6.134], [3.951, 1.998, 9.749], [3.666, 1.76, 12.619], [2.928, 0.825, 10.317], [7.588, 9.375, 12.016], [7.993, 0.663, 5.992], [10.472, 0.589, 6.377], [8.596, 8.468, 5.72], [6.074, 9.364, 11.456], [7.39, 6.43, 10.695], [9.773, 7.464, 6.275], [3.448, 8.718, 5.231], [9.188, 4.302, 8.405], [2.517, 0.846, 11.908], [3.411, 1.947, 6.89], [8.528, 6.102, 11.831], [0.634, 7.739, 5.386], [10.181, 1.863, 11.528], [2.069, 1.305, 7.548], [2.338, 9.841, 12.524], [1.337, 7.308, 12.54], [9.056, 9.605, 11.449], [0.991, 6.654, 11.073], [7.823, 3.106, 10.396], [2.666, 6.396, 6.183], [0.243, 10.16, 8.772], [9.142, 8.649, 10.147], [3.222, 3.387, 10.126], [1.099, 1.563, 12.197], [9.349, 5.873, 6.202], [5.95, 9.806, 9.889], [1.157, 8.854, 13.055], [1.082, 7.879, 10.0], [8.902, 1.745, 8.271], [5.303, 1.886, 10.602], [9.834, 4.478, 6.916], [4.809, 5.511, 10.43], [7.796, 3.199, 12.038], [10.381, 2.804, 10.221], [1.863, 9.152, 7.071], [10.144, 7.732, 7.852], [6.03, 9.548, 5.361], [9.42, 3.087, 6.111], [0.948, 4.583, 7.065], [9.185, 1.55, 6.671], [3.348, 5.159, 8.248], [5.831, 6.765, 10.38], [7.209, 9.273, 7.697], [2.166, 7.961, 5.957], [6.464, 2.528, 12.702], [10.413, 8.615, 9.159], [8.412, 6.855, 18.627], [1.078, 0.036, 7.433], [4.611, 9.432, 7.54], [5.838, 8.989, 8.495], [5.655, 7.423, 8.883], [10.972, 0.728, 17.06], [6.623, 9.434, 19.02], [2.207, 4.181, 24.545], [6.318, 4.026, 20.857], [8.929, 7.658, 20.871], [4.646, 0.672, 24.595], [1.193, 9.45, 16.602], [1.154, 4.176, 20.97], [2.242, 2.434, 22.588], [1.097, 0.586, 20.865], [2.206, 0.681, 24.541], [7.458, 7.675, 24.546], [3.583, 0.619, 20.791], [6.083, 4.175, 23.072], [0.835, 4.178, 23.07], [8.752, 5.924, 24.17], [3.665, 4.16, 20.666], [2.518, 9.346, 20.458], [8.749, 4.333, 20.228], [2.308, 5.721, 20.382], [8.971, 0.825, 20.727], [4.648, 4.174, 24.596], [6.083, 0.673, 23.073], [9.896, 0.677, 24.597], [3.779, 2.273, 18.955], [2.244, 9.426, 22.587], [1.161, 6.318, 18.701], [9.899, 4.176, 24.595], [4.144, 6.147, 16.327], [1.126, 7.689, 20.906], [10.215, 2.429, 22.78], [7.948, 4.728, 12.486], [1.112, 2.384, 18.969], [8.75, 9.424, 24.171], [10.22, 9.429, 22.782], [4.967, 2.424, 22.782], [7.835, 2.573, 20.41], [1.398, 5.409, 16.158], [7.493, 5.926, 22.586], [10.218, 5.926, 22.776], [6.388, 0.663, 20.939], [10.4, 0.73, 19.126], [3.638, 7.425, 20.296], [2.408, 2.446, 20.527], [8.749, 2.426, 24.172], [4.968, 9.423, 22.779], [7.494, 9.42, 22.588], [7.458, 4.178, 24.542], [2.208, 7.675, 24.539], [5.065, 0.644, 19.4], [2.244, 5.923, 22.583], [10.268, 7.707, 19.269], [9.966, 8.218, 16.866], [4.968, 5.924, 22.779], [0.832, 0.679, 23.072], [4.567, 3.221, 16.859], [3.256, 3.544, 14.758], [8.752, 1.865, 18.468], [7.908, 9.557, 20.614], [5.02, 4.042, 19.124], [9.9, 7.674, 24.592], [5.868, 4.791, 14.98], [0.835, 7.675, 23.067], [6.086, 7.673, 23.072], [3.499, 5.923, 24.168], [3.498, 2.425, 24.171], [4.648, 7.673, 24.596], [7.737, 8.472, 17.469], [3.5, 9.422, 24.17], [7.492, 2.424, 22.589], [7.455, 0.674, 24.542], [7.664, 5.956, 20.412], [2.924, 0.254, 16.203], [5.897, 6.017, 16.313], [5.763, 7.631, 17.721], [5.115, 1.592, 14.756], [4.808, 3.348, 15.22], [6.392, 2.358, 18.898], [9.734, 6.748, 15.074], [6.322, 7.954, 20.909], [0.996, 8.77, 14.666], [4.66, 0.249, 15.825], [2.138, 2.589, 16.95], [5.536, 0.668, 17.301], [5.258, 7.826, 19.433], [7.421, 7.034, 15.938], [1.193, 9.398, 18.836], [2.434, 7.878, 17.026], [7.418, 1.425, 17.32], [4.122, 9.353, 19.104], [5.158, 9.358, 15.248], [5.656, 6.057, 19.631], [7.454, 2.476, 16.136], [3.222, 5.068, 18.428], [2.479, 6.193, 17.172], [6.275, 5.01, 17.553], [7.911, 10.382, 16.69], [9.163, 9.45, 18.955]]}, "run_times": ["melt and quench of 2 cells with the learned potential PET-MAD, 64 runs (170 atoms): 3,049 to 9,246 s each on 4 vCPUs (AMD EPYC).", "r²SCAN relaxation, 128 runs (170 atoms): 120 to 1,245 s each on 16 vCPUs (AMD EPYC, Intel Xeon).", "HSE06 single point, 4 runs (170 atoms): 857 to 1,393 s each on 16 vCPUs (AMD EPYC, Intel Xeon)."]}